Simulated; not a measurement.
{"formula": "Sr2Pd3Au4", "space_group": "Fmmm", "property": "plasma frequency and Fermi velocity", "method": {"name": "r²SCAN", "program": "The DFT code and BoltzTraP2 26.3.1", "known_error": "In our tests on 28 metals, its plasma frequencies missed the measured ones by 13% in the median and were mostly too high, most of all in the magnets Fe and FeSn, at 1.7 and 2.6 times the measured."}, "notes": ["BoltzTraP2 interpolated the bands from 520 irreducible k-points. The sums over the Fermi surface are at 300 K, without spin–orbit coupling. The plasma frequency is Drude's, unscreened. All electrons are taken to have one mean free path λ, which isn't calculated. Correlations that make electrons heavier are left out."], "structure": {"cell": {"a": 5.527, "b": 9.529, "c": 13.846}, "sites": [["Sr", "8i", 0, 0, 0.3688], ["Pd", "4a", 0, 0, 0], ["Pd", "8e", 0.25, 0.25, 0], ["Au", "16m", 0, 0.1682, 0.1668]], "relaxed_in": "r²SCAN", "starting_structure": "a calculated one from the Alexandria database"}, "values": {"plasma_frequency_eV": 3.87, "rms_fermi_velocity_1e5_m_per_s": 6.31, "resistivity_times_mean_free_path_1e-16_ohm_m2": 21.9, "lowest_plasma_frequency_eV": 3.36, "highest_plasma_frequency_eV": 4.48, "resistivity_times_mean_free_path_along_best_axis_1e-16_ohm_m2": 19.8, "resistivity_times_mean_free_path_along_worst_axis_1e-16_ohm_m2": 26.1}, "ground_state": {"method": "r²SCAN", "program": "dft", "energy_above_hull_meV_per_atom": 15, "magnetic_order": "none"}, "notes_on_the_results": {"notes": ["The plasma frequency is 4.48 eV along c, 3.70 along b and 3.36 along a, with a root mean square of 3.87. On their own k-mesh, these sums have 0.29 states per eV and atom at the Fermi level.", "The resistivity times λ is 19.8 × 10⁻¹⁶ Ω m² along c, 20.8 along b and 26.1 along a, with a harmonic mean of 21.9."]}, "run_times": {"this_property": ["r²SCAN single point with band energies (9 atoms, 245 k-points, bands at 88 k-points): 27 s on 4 vCPUs (AMD EPYC).", "r²SCAN single point with band energies, 4 runs (9 atoms, 245 k-points): from 14 s (bands at 195 k-points) to 29 s (bands at 520 k-points) on 16 vCPUs (AMD EPYC), summing to 80 s.", "BoltzTraP2, band interpolation and Boltzmann transport, 3 runs (9 atoms, 5 bands): from 6 s (88 irreducible k-points) to 6 s (520 irreducible k-points) on 4 vCPUs (Intel Xeon), summing to 18 s.", "Together these used 24 vCPU-minutes."]}}